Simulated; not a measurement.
{"formula": "FePO4", "space_group": "P3_121", "property": "effective masses", "method": {"name": "r²SCAN+U without spin–orbit coupling or phonons, as the bare bands' conductivity masses, averaged over each edge's carriers at 300 K", "program": "The DFT code and BoltzTraP2 26.3.1"}, "notes": ["A carrier's mass is the harmonic mean over directions.", "The distance to the next band is the least at one k-point, among the states within 0.1 eV of the edge.", "The moments are held in their order, which a real crystal may have lost at 300 K. Another order, even of nearly the same energy, can halve or double a heavy mass.", "Values are capped at 50 mₑ. A heavier mass is only rough, and the interpolation's noise can make it far too light.", "These masses can depend strongly on the U, and with the same U two codes differed by a quarter in one of our tests. Real carriers in such a crystal may hop as small polarons, which are left out.", "The remaining notes are on the crystal's structure and ground state.", "A real form can lie above another if it is made at high pressure or temperature. DFT can also misrank two forms, as r²SCAN puts rutile above anatase, and hcp Co above bcc.", "In our tests on oxides, the gap in r²SCAN with a U missed measured ones by 0.5 eV on average, and was about as often too wide as too narrow.", "r²SCAN+U can choose the wrong magnetic order, or give one to a crystal that really has none."], "caution": "Some of these results are doubtful; see the notes after them.", "values": {"electron_mass_mₑ": 22, "electron_masses_by_direction_mₑ": {"in the ab plane": 15, "along c": "over 50"}, "electron_density_of_states_mass_mₑ": 17, "effective_density_of_conduction_states_at_300_K_per_cm3": 1.7e+21, "distance_to_the_next_conduction_band_of_its_spin_eV": 0.0, "hole_mass_mₑ": 5.3, "hole_masses_by_direction_mₑ": {"in the ab plane": 3.5, "along c": "over 50"}, "hole_density_of_states_mass_mₑ": 6.8, "effective_density_of_valence_states_at_300_K_per_cm3": 4.5e+20, "distance_to_the_next_valence_band_of_its_spin_eV": 0.05}, "structure": {"cell": {"a": 5.044, "c": 11.308}, "sites": [["Fe", "3a", 0.4571, 0, "1/3"], ["P", "3b", 0.455, 0, "5/6"], ["O", "6c", 0.0969, 0.6799, 0.2708], ["O", "6c", 0.1444, 0.7348, 0.7931]], "relaxed_in": "r²SCAN+U (U = 2.5 eV on Fe)", "starting_structure": "a measured one from the Crystallography Open Database"}, "ground_state": {"method": "r²SCAN+U", "program": "dft", "energy_above_hull_meV_per_atom": 16, "magnetic_order": "antiferromagnetic"}, "notes_on_the_results": {"notes": ["Electrons: 14.8 mₑ in the ab plane and over 5100 along c, with a harmonic mean of 22.2. Their density-of-states mass, with all bands and valleys, is 16.8 mₑ. At the edge's own wavevector, the next band of its spin lies 0.08 eV higher. Among the states within 0.1 eV of the edge, that vertical distance falls to zero.", "Holes: 3.52 mₑ in the ab plane and over 1400 along c, with a harmonic mean of 5.28. Their density-of-states mass, with all bands and valleys, is 6.83 mₑ. At the edge's own wavevector, the next band of its spin lies 0.23 eV lower. Among the states within 0.1 eV of the edge, that vertical distance falls to about 0.05 eV.", "The magnetic cell is twice as large as the crystal's primitive cell. That folds the bands, so the next band can be the same one, brought from another wavevector.", "The remaining notes are on the crystal's structure and ground state.", "The crystal lies 16 meV per atom above another structure of this formula, one from the Materials Project in space group P-1."], "on_the_method": {"known_error": "We have no test on magnets or on bands as narrow as its electrons' and holes', whose masses depend strongly on the functional and the U, and whose real carriers often hop as small polarons."}}, "run_times": {"this_property": ["r²SCAN+U single point with band energies, 6 runs (36 atoms, 128 k-points, spin-polarised): from 26 s (bands at 1 k-point) to 5.5 min (bands at 320 k-points) on 16 vCPUs (AMD EPYC), summing to 13 min.", "BoltzTraP2, band interpolation and Boltzmann transport (36 atoms, 32 bands, 78 irreducible k-points): 7 s on 4 vCPUs (AMD EPYC).", "Together these used 3.5 vCPU-hours."]}}